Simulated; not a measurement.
{"material": "Ni₂In₃ on AlP(110)", "family": "metallic compounds on III–V and II–VI semiconductors", "design": {"semiconductor": "AlP", "face": "(110)", "contact": "Ni2In3"}, "name": "Ni₂In₃ on AlP(110)", "semiconductor": "AlP", "semiconductor_face": "(110)", "contact": "Ni2In3", "contact_structure": "relaxed from COD 1538148", "contact_space_group": "P-3m1", "spin": "none, so any magnetic order is left out", "terminating_element": null, "segregated_element": null, "method": "Periodic cells of alternating semiconductor and contact, each with two interfaces and its own orientation of the contact, which takes the strain. The learned potential PET-MAD chose each cell's endings and arrangement. Our DFT code then relaxed all but the semiconductor's middle in r²SCAN (PAW, 480 eV). A barrier joins r²SCAN's Fermi level to the bulk's HSE06 band edges through the electrostatic potential in that middle, with spin–orbit coupling in the valence edge. It and the interface energy are means of the cell's two interfaces. The interface energy is against the bulk semiconductor and the strained contact, whose strain energy is the learned potential's, at the chemical potentials given, which are in the middle of any range that is left free, and against the pure element for any added atoms. That with no reservoir has each cell at the potentials that favour it least, of those that the two crystals allow. A relaxation has settled once its forces are under 0.12 eV/Å and the next step promises under 0.03 eV, or once they are under 0.35 eV/Å and two steps have gained under 0.03 eV.", "check_against_measurements": {"summary": "This method failed its comparison with measurements on such contacts. Against 47 published barriers of cleanly laid contacts on III–V crystals, nearly all pure metals and two on an antimony-covered face, it was 0.30 eV off (root mean square), and 0.19 eV too low on average. The difference between two contacts on one crystal was 0.22 eV off, which is worse than the 0.17 eV of predicting none, though the difference between two semiconductors under one metal did beat that. These compounds, the ordered alloys and interface energies are unchecked. So these values are this method's, and aren't known to be a real contact's.", "properties": {}}, "notes": ["every interface is clean and at 0 K; the search lets the outer 3 to 4 Å of each crystal mix, which for a reactive metal can take up most or all of the contact, as that may be only 11 Å thick", "the search is short and can miss the lowest arrangement, and the barriers have no image lowering or band bending", "the k-mesh is shifted to leave out the zone's centre, so states at a band's very edge aren't sampled; a negative barrier means that the Fermi level lies in the band, and its size is rough", "VASP supplied the band edges' small steps from the k-mesh to the true extrema, and the spin–orbit shift"], "electron_barrier_eV": 0.91, "hole_barrier_eV": 1.35, "hse06_band_gap_eV": 2.26, "interface_energy_J_per_m2": 1.2, "interface_energy_with_no_reservoir_J_per_m2": 1.39, "values_are": "means over the cells", "cells_without_a_result": 0, "barrier_standard_error_eV": 0.08, "barrier_standard_error_is": "from the 0.14 eV by which such a contact's cells usually scatter", "chemical_potentials_against_the_elements_eV": {"Al": -0.75, "P": -0.75, "Ni": -0.28, "In": -0.19}, "cells": [{"contact_face": "(0001)", "contact_strains_percent": [1.9, -0.2], "area_angstrom2": 84.7, "formula": "Al53In50Ni28P55", "electron_barrier_eV": 0.89, "hole_barrier_eV": 1.37, "interface_energy_J_per_m2": 1.17, "rough_electron_barriers_at_the_semiconductors_upper_and_lower_faces_from_the_field_in_its_middle_eV": [1.04, 0.73], "k_mesh": [4, 2, 1], "largest_force_eV_per_angstrom": 0.062, "relaxation_settled": true, "thickest_mixed_layer_angstrom": 0.6, "contact_atoms": 78, "contact_atoms_over_3.6_angstrom_from_the_semiconductors": 55, "structure_from_the_learned_potential": {"lattice_angstrom": [[-7.738, 0.0, 0.0], [-3.869, -10.944, 0.0], [3.704, 4.014, 43.567]], "species": ["In", "In", "In", "In", "In", "Ni", "In", "Ni", "In", "Ni", "Ni", "In", "In", "Al", "P", "Al", "Al", "P", "P", "P", "Al", "P", "P", "P", "P", "Al", "Al", "Al", "Al", "Al", "Al", "Al", "Al", "P", "P", "P", "P", "Al", "P", "Al", "P", "Al", "P", "Al", "P", "Al", "P", "Al", "P", "Al", "P", "Al", "P", "Al", "P", "Al", "P", "Al", "P", "Al", "P", "Al", "P", "Al", "P", "Al", "P", "Al", "P", "Al", "P", "Al", "P", "Al", "P", "Al", "P", "Al", "P", "Al", "P", "Al", "P", "Al", "P", "Al", "P", "Al", "P", "Al", "P", "Al", "P", "P", "P", "P", "P", "Al", "Al", "Al", "Al", "Al", "Al", "Al", "P", "Al", "P", "P", "P", "Al", "P", "P", "Al", "P", "P", "Al", "Al", "In", "Al", "P", "P", "P", "In", "In", "In", "In", "In", "Ni", "Ni", "Ni", "Ni", "In", "In", "In", "In", "In", "In", "In", "In", "In", "In", "Ni", "Ni", "Ni", "Ni", "Ni", "In", "In", "In", "In", "In", "Ni", "Ni", "Ni", "Ni", "Ni", "In", "In", "In", "In", "In", "In", "In", "In", "In", "In", "Ni", "Ni", "Ni", "Ni", "Ni", "In", "In", "In", "In", "In", "Ni", "Ni", "Ni", "Ni", "Ni", "In", "In", "In", "In", "In"], "cartesian_positions_angstrom": [[-5.922, -6.793, -15.055], [-5.915, -2.231, -14.85], [-1.85, -4.174, -14.821], [-9.944, -8.72, -14.694], [-1.747, -0.913, -14.863], [-7.198, -0.132, -13.801], [-5.132, -9.324, -13.593], [-3.459, -2.48, -13.578], [-4.455, 0.112, -13.394], [-8.029, -2.591, -13.321], [-7.559, -8.335, -13.35], [-4.197, -5.015, -13.329], [-7.187, -4.945, -13.243], [-9.616, -8.231, -11.792], [-7.613, -1.069, -11.784], [-5.916, -2.758, -11.668], [-1.848, -2.661, -11.614], [-3.82, -6.844, -11.556], [-7.785, -6.765, -11.565], [-3.899, -1.509, -11.485], [-5.865, -8.04, -11.359], [-9.655, -9.547, -9.778], [-5.805, -4.127, -9.707], [-1.906, -4.074, -9.705], [-5.807, -9.592, -9.619], [-7.716, 0.03, -9.705], [-3.834, -5.462, -9.648], [-3.878, 0.002, -9.652], [-7.742, -5.46, -9.58], [-9.673, -8.215, -7.772], [-5.8, -2.745, -7.761], [-1.927, -2.713, -7.751], [-5.794, -8.206, -7.688], [-7.722, -1.357, -7.781], [-3.859, -6.835, -7.725], [-3.875, -1.368, -7.733], [-7.739, -6.858, -7.7], [-7.74, -5.462, -5.783], [-9.673, -9.575, -5.828], [-3.862, -5.463, -5.789], [-5.797, -9.592, -5.789], [-3.874, 0.001, -5.792], [-5.802, -4.102, -5.818], [0.01, -0.009, -5.809], [-1.931, -4.09, -5.821], [-5.804, -2.736, -3.869], [-7.738, -6.84, -3.869], [-1.935, -2.736, -3.869], [-3.869, -6.84, -3.869], [-5.804, -8.208, -3.869], [-3.869, -1.368, -3.869], [-9.673, -8.208, -3.869], [-7.738, -1.368, -3.869], [-3.869, 0.0, -1.935], [-5.804, -4.104, -1.935], [0.0, 0.0, -1.935], [-1.935, -4.104, -1.935], [-3.869, -5.472, -1.935], [-5.804, -9.576, -1.935], [-7.738, -5.472, -1.935], [-9.673, -9.576, -1.935], [-5.804, -8.208, 0.0], [-3.869, -1.368, 0.0], [-9.673, -8.208, 0.0], [-7.738, -1.368, 0.0], [-1.935, -2.736, 0.0], [-3.869, -6.84, 0.0], [-5.804, -2.736, 0.0], [-7.738, -6.84, 0.0], [-3.869, -5.472, 1.935], [-5.804, -9.576, 1.935], [-7.738, -5.472, 1.935], [-9.673, -9.576, 1.935], [0.0, 0.0, 1.935], [-1.935, -4.104, 1.935], [-3.869, 0.0, 1.935], [-5.804, -4.104, 1.935], [-1.935, -2.736, 3.869], [-3.869, -6.84, 3.869], [-5.804, -2.736, 3.869], [-7.738, -6.84, 3.869], [-9.673, -8.208, 3.869], [-7.738, -1.368, 3.869], [-5.804, -8.208, 3.869], [-3.869, -1.368, 3.869], [-0.007, 0.005, 5.79], [-1.941, -4.1, 5.816], [-3.869, -0.015, 5.824], [-5.803, -4.109, 5.793], [-7.744, -5.468, 5.806], [-9.671, -9.589, 5.795], [-3.87, -5.474, 5.8], [-5.811, -9.576, 5.81], [-7.747, -1.374, 7.705], [-3.861, -6.849, 7.73], [-7.749, -6.845, 7.743], [-3.879, -1.366, 7.793], [-5.814, -2.742, 7.724], [-9.671, -8.216, 7.718], [-5.811, -8.205, 7.746], [-1.94, -2.738, 7.763], [-7.749, -0.008, 9.626], [-3.844, -5.459, 9.645], [-7.771, -5.512, 9.705], [-5.824, -4.175, 9.614], [-3.889, 0.017, 9.749], [-9.694, -9.564, 9.664], [-5.811, -9.572, 9.691], [-1.916, -4.082, 9.729], [-5.821, -2.733, 11.45], [-7.698, -1.337, 11.558], [-3.89, -6.779, 11.612], [-5.818, -8.186, 11.61], [-7.794, -6.903, 11.665], [-3.896, -1.371, 11.683], [-9.744, -8.24, 11.638], [-1.936, -2.678, 11.669], [-10.731, -10.38, 13.18], [-3.952, -5.199, 13.4], [-5.834, -3.854, 13.552], [-5.483, -9.356, 13.619], [-2.062, -3.855, 13.761], [-7.908, -5.561, 13.856], [-4.459, -1.742, 14.258], [-8.673, -9.126, 14.87], [-4.644, -7.274, 15.096], [-0.985, -0.57, 15.152], [-5.921, -5.026, 15.471], [-2.264, -2.673, 15.601], [-6.142, -0.318, 15.633], [-6.208, -9.256, 15.69], [-7.279, -2.835, 16.37], [-7.437, -6.977, 16.537], [-3.579, -4.644, 16.624], [-3.6, -0.5, 16.712], [-3.48, -9.268, 16.796], [-6.133, -9.214, 18.233], [-9.959, -6.971, 18.171], [-6.105, -4.876, 18.18], [-2.083, -2.639, 18.194], [-6.139, -0.596, 18.224], [-3.501, -9.222, 19.386], [-7.405, -7.032, 19.282], [-3.492, -4.89, 19.312], [-7.358, -2.702, 19.341], [-3.512, -0.492, 19.355], [-0.932, -0.476, 20.08], [-8.696, -9.238, 20.039], [-4.82, -7.047, 20.05], [-8.679, -4.861, 20.083], [-4.781, -2.698, 20.03], [-6.118, -9.23, 20.8], [-9.981, -7.046, 20.819], [-6.106, -4.86, 20.802], [-2.232, -2.683, 20.788], [-6.1, -0.497, 20.811], [-3.519, -9.226, 21.931], [-7.408, -7.044, 21.896], [-3.56, -4.885, 21.921], [-7.367, -2.671, 21.927], [-3.531, -0.494, 21.902], [-6.105, -9.227, 23.426], [-9.94, -7.024, 23.48], [-6.106, -4.864, 23.484], [-2.208, -2.716, 23.404], [-6.062, -0.481, 23.458], [-3.503, -9.238, 24.516], [-7.383, -7.043, 24.553], [-3.497, -4.865, 24.617], [-7.356, -2.692, 24.593], [-3.507, -0.472, 24.493], [-0.919, -0.504, 25.186], [-8.688, -9.222, 25.305], [-4.812, -7.05, 25.261], [-8.68, -4.856, 25.385], [-4.787, -2.672, 25.292], [-6.114, -9.271, 26.018], [-9.998, -7.066, 26.109], [-6.082, -4.803, 26.13], [-2.229, -2.655, 25.95], [-6.085, -0.476, 26.079], [-3.685, -9.314, 27.074], [-7.307, -6.974, 27.123], [-3.601, -5.017, 27.283], [-7.318, -2.539, 27.231], [-3.469, -0.488, 27.062]]}, "structure_relaxed_in_r2scan": {"lattice_angstrom": [[-7.738, 0.0, 0.0], [-3.869, -10.944, 0.0], [3.711, 3.975, 43.656]], "species": ["In", "In", "In", "In", "In", "Ni", "In", "Ni", "In", "Ni", "Ni", "In", "In", "Al", "P", "Al", "Al", "P", "P", "P", "Al", "P", "P", "P", "P", "Al", "Al", "Al", "Al", "Al", "Al", "Al", "Al", "P", "P", "P", "P", "Al", "P", "Al", "P", "Al", "P", "Al", "P", "Al", "P", "Al", "P", "Al", "P", "Al", "P", "Al", "P", "Al", "P", "Al", "P", "Al", "P", "Al", "P", "Al", "P", "Al", "P", "Al", "P", "Al", "P", "Al", "P", "Al", "P", "Al", "P", "Al", "P", "Al", "P", "Al", "P", "Al", "P", "Al", "P", "Al", "P", "Al", "P", "Al", "P", "P", "P", "P", "P", "Al", "Al", "Al", "Al", "Al", "Al", "Al", "P", "Al", "P", "P", "P", "Al", "P", "P", "Al", "P", "P", "Al", "Al", "In", "Al", "P", "P", "P", "In", "In", "In", "In", "In", "Ni", "Ni", "Ni", "Ni", "In", "In", "In", "In", "In", "In", "In", "In", "In", "In", "Ni", "Ni", "Ni", "Ni", "Ni", "In", "In", "In", "In", "In", "Ni", "Ni", "Ni", "Ni", "Ni", "In", "In", "In", "In", "In", "In", "In", "In", "In", "In", "Ni", "Ni", "Ni", "Ni", "Ni", "In", "In", "In", "In", "In", "Ni", "Ni", "Ni", "Ni", "Ni", "In", "In", "In", "In", "In"], "cartesian_positions_angstrom": [[-5.921, -6.78, -15.072], [-5.898, -2.184, -14.873], [-1.847, -4.132, -14.847], [-9.944, -8.702, -14.717], [-1.73, -0.938, -14.863], [-7.185, -0.105, -13.809], [-5.212, -9.341, -13.632], [-3.51, -2.473, -13.595], [-4.423, 0.128, -13.367], [-7.966, -2.591, -13.337], [-7.62, -8.307, -13.327], [-4.186, -5.044, -13.347], [-7.192, -4.973, -13.246], [-9.622, -8.252, -11.778], [-7.606, -1.059, -11.791], [-5.932, -2.763, -11.68], [-1.833, -2.654, -11.648], [-3.817, -6.869, -11.558], [-7.78, -6.778, -11.557], [-3.909, -1.543, -11.482], [-5.855, -8.067, -11.365], [-9.653, -9.551, -9.763], [-5.805, -4.129, -9.713], [-1.907, -4.072, -9.723], [-5.807, -9.6, -9.611], [-7.713, 0.018, -9.706], [-3.832, -5.467, -9.662], [-3.878, -0.005, -9.673], [-7.743, -5.461, -9.589], [-9.674, -8.214, -7.777], [-5.799, -2.748, -7.771], [-1.929, -2.718, -7.768], [-5.796, -8.207, -7.698], [-7.723, -1.362, -7.775], [-3.861, -6.832, -7.728], [-3.874, -1.368, -7.741], [-7.74, -6.854, -7.702], [-7.741, -5.461, -5.789], [-9.674, -9.572, -5.825], [-3.862, -5.465, -5.797], [-5.797, -9.589, -5.787], [-3.873, -0.002, -5.803], [-5.801, -4.098, -5.816], [0.01, -0.01, -5.815], [-1.932, -4.086, -5.822], [-5.804, -2.736, -3.869], [-7.738, -6.84, -3.869], [-1.935, -2.736, -3.869], [-3.869, -6.84, -3.869], [-5.804, -8.208, -3.869], [-3.869, -1.368, -3.869], [-9.673, -8.208, -3.869], [-7.738, -1.368, -3.869], [-3.869, 0.0, -1.935], [-5.804, -4.104, -1.935], [0.0, 0.0, -1.935], [-1.935, -4.104, -1.935], [-3.869, -5.472, -1.935], [-5.804, -9.576, -1.935], [-7.738, -5.472, -1.935], [-9.673, -9.576, -1.935], [-5.804, -8.208, 0.0], [-3.869, -1.368, 0.0], [-9.673, -8.208, 0.0], [-7.738, -1.368, 0.0], [-1.935, -2.736, 0.0], [-3.869, -6.84, 0.0], [-5.804, -2.736, 0.0], [-7.738, -6.84, 0.0], [-3.869, -5.472, 1.935], [-5.804, -9.576, 1.935], [-7.738, -5.472, 1.935], [-9.673, -9.576, 1.935], [0.0, 0.0, 1.935], [-1.935, -4.104, 1.935], [-3.869, 0.0, 1.935], [-5.804, -4.104, 1.935], [-1.935, -2.736, 3.869], [-3.869, -6.84, 3.869], [-5.804, -2.736, 3.869], [-7.738, -6.84, 3.869], [-9.673, -8.208, 3.869], [-7.738, -1.368, 3.869], [-5.804, -8.208, 3.869], [-3.869, -1.368, 3.869], [-0.009, 0.008, 5.791], [-1.941, -4.097, 5.813], [-3.87, -0.014, 5.822], [-5.806, -4.105, 5.791], [-7.745, -5.468, 5.811], [-9.672, -9.586, 5.784], [-3.871, -5.469, 5.799], [-5.813, -9.571, 5.805], [-7.75, -1.369, 7.702], [-3.867, -6.84, 7.722], [-7.751, -6.839, 7.746], [-3.88, -1.365, 7.78], [-5.818, -2.737, 7.721], [-9.675, -8.208, 7.702], [-5.813, -8.2, 7.742], [-1.94, -2.734, 7.761], [-7.754, -0.005, 9.627], [-3.848, -5.44, 9.633], [-7.78, -5.509, 9.715], [-5.834, -4.165, 9.608], [-3.888, 0.024, 9.728], [-9.698, -9.565, 9.622], [-5.812, -9.566, 9.671], [-1.917, -4.072, 9.723], [-5.823, -2.721, 11.444], [-7.698, -1.316, 11.568], [-3.904, -6.769, 11.576], [-5.825, -8.181, 11.589], [-7.806, -6.906, 11.67], [-3.894, -1.358, 11.657], [-9.766, -8.242, 11.585], [-1.933, -2.672, 11.671], [-10.686, -10.34, 13.162], [-3.977, -5.205, 13.373], [-5.822, -3.826, 13.546], [-5.428, -9.317, 13.587], [-2.073, -3.883, 13.742], [-7.876, -5.525, 13.853], [-4.447, -1.705, 14.243], [-8.704, -9.175, 14.996], [-4.641, -7.301, 15.089], [-0.972, -0.575, 15.103], [-5.881, -5.04, 15.459], [-2.25, -2.682, 15.585], [-6.149, -0.345, 15.64], [-6.226, -9.291, 15.656], [-7.244, -2.829, 16.356], [-7.446, -6.948, 16.521], [-3.578, -4.624, 16.639], [-3.576, -0.588, 16.755], [-3.512, -9.284, 16.816], [-6.159, -9.22, 18.213], [-9.975, -6.964, 18.187], [-6.101, -4.856, 18.177], [-2.035, -2.669, 18.192], [-6.142, -0.601, 18.219], [-3.511, -9.214, 19.405], [-7.415, -7.039, 19.279], [-3.491, -4.888, 19.348], [-7.354, -2.714, 19.384], [-3.515, -0.484, 19.379], [-0.924, -0.475, 20.079], [-8.704, -9.24, 20.049], [-4.818, -7.044, 20.059], [-8.668, -4.865, 20.113], [-4.768, -2.691, 20.04], [-6.112, -9.221, 20.79], [-9.963, -7.04, 20.845], [-6.091, -4.854, 20.806], [-2.218, -2.675, 20.798], [-6.087, -0.509, 20.823], [-3.51, -9.233, 21.951], [-7.405, -7.045, 21.922], [-3.55, -4.893, 21.953], [-7.36, -2.674, 21.966], [-3.53, -0.49, 21.928], [-6.1, -9.223, 23.448], [-9.951, -7.033, 23.511], [-6.098, -4.864, 23.516], [-2.228, -2.704, 23.441], [-6.057, -0.482, 23.493], [-3.518, -9.244, 24.541], [-7.398, -7.048, 24.601], [-3.524, -4.878, 24.645], [-7.366, -2.697, 24.628], [-3.524, -0.456, 24.528], [-0.913, -0.503, 25.228], [-8.689, -9.222, 25.345], [-4.818, -7.057, 25.308], [-8.683, -4.852, 25.407], [-4.776, -2.674, 25.352], [-6.112, -9.277, 26.059], [-9.984, -7.058, 26.136], [-6.07, -4.801, 26.169], [-2.202, -2.648, 25.986], [-6.065, -0.476, 26.135], [-3.665, -9.296, 27.113], [-7.304, -6.98, 27.187], [-3.58, -5.026, 27.313], [-7.339, -2.555, 27.272], [-3.447, -0.513, 27.109]]}}, {"contact_face": "(01-11)", "contact_strains_percent": [1.9, -2.9], "area_angstrom2": 84.7, "formula": "Al56In41Ni25P55", "electron_barrier_eV": 0.91, "hole_barrier_eV": 1.35, "interface_energy_J_per_m2": 1.25, "rough_electron_barriers_at_the_semiconductors_upper_and_lower_faces_from_the_field_in_its_middle_eV": [0.83, 0.99], "k_mesh": [4, 2, 1], "largest_force_eV_per_angstrom": 0.055, "relaxation_settled": true, "thickest_mixed_layer_angstrom": 0.0, "contact_atoms": 66, "contact_atoms_over_3.6_angstrom_from_the_semiconductors": 45, "structure_from_the_learned_potential": {"lattice_angstrom": [[3.869, 5.472, 0.0], [-11.608, 5.472, 0.0], [4.198, -2.329, 41.235]], "species": ["In", "In", "In", "In", "In", "In", "Ni", "Ni", "Ni", "In", "In", "In", "Ni", "Ni", "Ni", "In", "In", "P", "Al", "Al", "Al", "P", "Al", "P", "Al", "P", "P", "Al", "P", "P", "Al", "Al", "Al", "Al", "P", "Al", "Al", "P", "P", "P", "Al", "P", "Al", "P", "Al", "P", "Al", "P", "Al", "P", "Al", "P", "Al", "P", "Al", "P", "Al", "P", "Al", "P", "Al", "P", "Al", "P", "Al", "P", "Al", "P", "Al", "P", "Al", "P", "Al", "P", "Al", "P", "Al", "P", "Al", "P", "Al", "P", "Al", "P", "Al", "P", "Al", "P", "Al", "P", "Al", "P", "Al", "P", "Al", "P", "P", "P", "P", "P", "Al", "Al", "Al", "Al", "Al", "Al", "Al", "Al", "P", "P", "P", "P", "P", "Al", "P", "Al", "P", "P", "Al", "Al", "Al", "P", "Al", "P", "Al", "P", "Al", "P", "In", "In", "Ni", "In", "In", "In", "In", "In", "In", "In", "Ni", "Ni", "Ni", "In", "In", "In", "Ni", "Ni", "Ni", "In", "In", "In", "In", "In", "In", "Ni", "Ni", "Ni", "In", "In", "In", "Ni", "Ni", "Ni", "In", "In", "In", "In", "In", "In", "Ni", "Ni", "Ni", "In", "In", "In", "Ni", "Ni", "Ni"], "cartesian_positions_angstrom": [[-5.315, 3.721, -15.954], [1.197, 5.499, -15.902], [-7.907, 7.342, -15.878], [-5.811, 9.043, -14.704], [-2.942, 5.096, -14.644], [-0.667, 1.738, -14.538], [-0.443, 4.447, -14.257], [-9.594, 6.283, -14.2], [-2.911, 7.901, -14.2], [-0.532, 7.034, -13.787], [-7.257, 5.05, -13.732], [1.911, 3.316, -13.607], [-4.916, 4.059, -13.399], [-7.357, 7.661, -13.213], [1.545, 5.872, -13.084], [-4.851, 6.665, -13.044], [-7.551, 10.517, -12.604], [-0.103, 4.257, -12.037], [-1.992, 2.616, -11.853], [-8.901, 6.5, -11.856], [-2.311, 8.353, -11.698], [-3.934, 4.048, -11.496], [-6.34, 8.409, -11.198], [-8.128, 4.191, -11.23], [-0.012, 5.509, -9.944], [-1.874, 1.338, -9.808], [-1.98, 6.881, -9.816], [-7.629, 10.921, -9.752], [-9.649, 6.908, -9.641], [-5.86, 6.807, -9.521], [-3.884, 5.486, -9.652], [-7.805, 5.486, -9.317], [-1.911, 2.711, -7.826], [-1.905, 8.166, -7.779], [-0.03, 4.177, -7.896], [-9.682, 8.326, -7.767], [-5.817, 8.196, -7.626], [-7.709, 9.612, -7.759], [-3.853, 4.082, -7.747], [-7.724, 4.013, -7.552], [-7.755, 5.495, -5.741], [-5.8, 6.803, -5.746], [-3.852, 5.449, -5.806], [-1.923, 6.822, -5.82], [0.005, 0.028, -5.805], [-9.677, 6.89, -5.846], [0.006, 5.458, -5.855], [-1.932, 1.383, -5.84], [-5.804, 8.208, -3.869], [-7.738, 4.104, -3.869], [-5.804, 2.736, -3.869], [-3.869, 4.104, -3.869], [1.935, 2.736, -3.869], [-7.738, 9.576, -3.869], [-1.935, 2.736, -3.869], [0.0, 4.104, -3.869], [-7.738, 5.472, -1.935], [-5.804, 6.84, -1.935], [-3.869, 5.472, -1.935], [-1.935, 6.84, -1.935], [0.0, 0.0, -1.935], [-9.673, 6.84, -1.935], [0.0, 5.472, -1.935], [-1.935, 1.368, -1.935], [-5.804, 8.208, 0.0], [-7.738, 4.104, 0.0], [-5.804, 2.736, 0.0], [-3.869, 4.104, 0.0], [1.935, 2.736, 0.0], [-7.738, 9.576, 0.0], [-1.935, 2.736, 0.0], [0.0, 4.104, 0.0], [-7.738, 5.472, 1.935], [-5.804, 6.84, 1.935], [-3.869, 5.472, 1.935], [-1.935, 6.84, 1.935], [0.0, 0.0, 1.935], [-9.673, 6.84, 1.935], [0.0, 5.472, 1.935], [-1.935, 1.368, 1.935], [-5.804, 8.208, 3.869], [-7.738, 4.104, 3.869], [-5.804, 2.736, 3.869], [-3.869, 4.104, 3.869], [1.935, 2.736, 3.869], [-7.738, 9.576, 3.869], [-1.935, 2.736, 3.869], [0.0, 4.104, 3.869], [-7.739, 5.466, 5.81], [-5.805, 6.838, 5.818], [-3.873, 5.466, 5.81], [-1.937, 6.832, 5.788], [-0.007, -0.007, 5.802], [-9.676, 6.825, 5.796], [0.0, 5.474, 5.791], [-1.936, 1.369, 5.816], [0.002, 4.093, 7.714], [-7.754, 9.557, 7.735], [-3.872, 4.1, 7.759], [-7.737, 4.099, 7.758], [-1.936, 8.205, 7.706], [-9.684, 8.189, 7.723], [-1.938, 2.733, 7.756], [-5.806, 8.204, 7.756], [0.014, 5.46, 9.631], [-7.775, 10.918, 9.664], [-3.862, 5.464, 9.698], [-7.748, 5.472, 9.692], [-1.927, 6.824, 9.62], [-9.7, 6.795, 9.646], [-1.946, 1.384, 9.725], [-5.797, 6.832, 9.715], [0.032, 4.062, 11.544], [-1.961, 8.239, 11.495], [-7.777, 9.505, 11.581], [-5.799, 8.236, 11.619], [-7.738, 4.138, 11.666], [-3.896, 4.125, 11.681], [-9.69, 8.072, 11.62], [-1.933, 2.778, 11.67], [0.018, 5.564, 13.325], [-1.995, 6.838, 13.354], [-7.827, 10.769, 13.569], [-1.891, 1.36, 13.573], [-3.98, 5.542, 13.595], [-9.718, 6.691, 13.58], [-7.681, 5.478, 13.651], [-5.829, 7.039, 13.688], [-8.95, 8.649, 15.143], [-5.955, 3.027, 15.23], [-5.913, 5.521, 15.364], [-0.264, 4.529, 15.689], [-6.131, 8.452, 15.925], [-1.626, 1.763, 16.144], [-3.431, 4.731, 16.201], [-8.056, 4.886, 16.82], [-1.561, 6.578, 17.466], [1.035, 2.735, 17.482], [-8.005, 7.499, 17.556], [-5.474, 3.78, 17.627], [0.969, 5.627, 17.804], [-5.68, 6.315, 18.124], [-8.285, 10.026, 18.209], [-3.214, 2.696, 18.444], [-0.819, 1.568, 18.815], [-3.377, 5.289, 18.87], [-5.919, 8.913, 18.62], [-0.742, 4.359, 19.285], [-3.417, 8.164, 19.136], [-9.632, 6.059, 19.148], [1.461, 5.906, 20.479], [-5.052, 4.127, 20.419], [-7.56, 7.757, 20.306], [-2.403, 3.199, 20.844], [-4.992, 6.831, 20.699], [-7.537, 10.49, 20.744], [-2.626, 5.806, 21.32], [-5.238, 9.38, 21.325], [-0.018, 2.115, 21.296], [-0.277, 4.688, 21.976], [-2.884, 8.363, 21.922], [-9.286, 6.506, 21.866], [-0.291, 7.448, 22.318], [-6.75, 5.644, 22.286], [2.35, 3.771, 22.29], [-1.979, 3.523, 23.48], [-4.545, 7.123, 23.45], [-7.099, 10.813, 23.453], [-1.962, 6.264, 23.85], [-8.407, 4.434, 23.844], [0.649, 2.608, 23.798], [-6.1, 3.388, 24.453], [-8.609, 6.999, 24.416], [0.379, 5.143, 24.522], [-3.738, 2.276, 24.977], [-6.306, 5.924, 25.095], [-8.828, 9.564, 24.983]]}, "structure_relaxed_in_r2scan": {"lattice_angstrom": [[3.869, 5.472, 0.0], [-11.608, 5.472, 0.0], [4.157, -2.359, 41.267]], "species": ["In", "In", "In", "In", "In", "In", "Ni", "Ni", "Ni", "In", "In", "In", "Ni", "Ni", "Ni", "In", "In", "P", "Al", "Al", "Al", "P", "Al", "P", "Al", "P", "P", "Al", "P", "P", "Al", "Al", "Al", "Al", "P", "Al", "Al", "P", "P", "P", "Al", "P", "Al", "P", "Al", "P", "Al", "P", "Al", "P", "Al", "P", "Al", "P", "Al", "P", "Al", "P", "Al", "P", "Al", "P", "Al", "P", "Al", "P", "Al", "P", "Al", "P", "Al", "P", "Al", "P", "Al", "P", "Al", "P", "Al", "P", "Al", "P", "Al", "P", "Al", "P", "Al", "P", "Al", "P", "Al", "P", "Al", "P", "Al", "P", "P", "P", "P", "P", "Al", "Al", "Al", "Al", "Al", "Al", "Al", "Al", "P", "P", "P", "P", "P", "Al", "P", "Al", "P", "P", "Al", "Al", "Al", "P", "Al", "P", "Al", "P", "Al", "P", "In", "In", "Ni", "In", "In", "In", "In", "In", "In", "In", "Ni", "Ni", "Ni", "In", "In", "In", "Ni", "Ni", "Ni", "In", "In", "In", "In", "In", "In", "Ni", "Ni", "Ni", "In", "In", "In", "Ni", "Ni", "Ni", "In", "In", "In", "In", "In", "In", "Ni", "Ni", "Ni", "In", "In", "In", "Ni", "Ni", "Ni"], "cartesian_positions_angstrom": [[-5.281, 3.743, -15.958], [1.235, 5.522, -15.91], [-7.881, 7.368, -15.864], [-5.828, 9.074, -14.72], [-2.911, 5.123, -14.643], [-0.628, 1.765, -14.548], [-0.433, 4.476, -14.279], [-9.604, 6.294, -14.216], [-2.887, 7.921, -14.206], [-0.51, 7.045, -13.8], [-7.251, 5.064, -13.755], [1.904, 3.335, -13.596], [-4.908, 4.083, -13.402], [-7.355, 7.66, -13.22], [1.581, 5.885, -13.142], [-4.848, 6.687, -13.1], [-7.556, 10.512, -12.609], [-0.176, 4.176, -12.053], [-2.028, 2.549, -11.832], [-8.902, 6.481, -11.884], [-2.299, 8.364, -11.707], [-3.922, 4.047, -11.485], [-6.323, 8.379, -11.218], [-8.125, 4.16, -11.209], [-0.046, 5.464, -9.967], [-1.922, 1.3, -9.774], [-1.972, 6.894, -9.809], [-7.656, 10.943, -9.739], [-9.652, 6.893, -9.651], [-5.878, 6.806, -9.509], [-3.876, 5.504, -9.659], [-7.813, 5.471, -9.31], [-1.93, 2.698, -7.822], [-1.898, 8.169, -7.784], [-0.046, 4.154, -7.901], [-9.692, 8.314, -7.781], [-5.825, 8.192, -7.624], [-7.719, 9.606, -7.759], [-3.855, 4.094, -7.753], [-7.726, 4.006, -7.54], [-7.759, 5.498, -5.743], [-5.803, 6.802, -5.74], [-3.851, 5.451, -5.812], [-1.921, 6.826, -5.819], [-0.0, 0.028, -5.813], [-9.682, 6.891, -5.846], [-0.004, 5.446, -5.867], [-1.944, 1.376, -5.833], [-5.804, 8.208, -3.869], [-7.738, 4.104, -3.869], [-5.804, 2.736, -3.869], [-3.869, 4.104, -3.869], [1.935, 2.736, -3.869], [-7.738, 9.576, -3.869], [-1.935, 2.736, -3.869], [0.0, 4.104, -3.869], [-7.738, 5.472, -1.935], [-5.804, 6.84, -1.935], [-3.869, 5.472, -1.935], [-1.935, 6.84, -1.935], [0.0, 0.0, -1.935], [-9.673, 6.84, -1.935], [0.0, 5.472, -1.935], [-1.935, 1.368, -1.935], [-5.804, 8.208, 0.0], [-7.738, 4.104, 0.0], [-5.804, 2.736, 0.0], [-3.869, 4.104, 0.0], [1.935, 2.736, 0.0], [-7.738, 9.576, 0.0], [-1.935, 2.736, 0.0], [0.0, 4.104, 0.0], [-7.738, 5.472, 1.935], [-5.804, 6.84, 1.935], [-3.869, 5.472, 1.935], [-1.935, 6.84, 1.935], [0.0, 0.0, 1.935], [-9.673, 6.84, 1.935], [0.0, 5.472, 1.935], [-1.935, 1.368, 1.935], [-5.804, 8.208, 3.869], [-7.738, 4.104, 3.869], [-5.804, 2.736, 3.869], [-3.869, 4.104, 3.869], [1.935, 2.736, 3.869], [-7.738, 9.576, 3.869], [-1.935, 2.736, 3.869], [0.0, 4.104, 3.869], [-7.741, 5.467, 5.812], [-5.806, 6.843, 5.818], [-3.873, 5.469, 5.811], [-1.937, 6.837, 5.789], [-0.007, -0.006, 5.805], [-9.677, 6.83, 5.797], [-0.0, 5.474, 5.793], [-1.937, 1.372, 5.813], [-0.002, 4.101, 7.714], [-7.753, 9.564, 7.738], [-3.872, 4.108, 7.756], [-7.738, 4.106, 7.76], [-1.936, 8.209, 7.709], [-9.686, 8.194, 7.727], [-1.939, 2.735, 7.757], [-5.807, 8.208, 7.762], [0.017, 5.468, 9.638], [-7.774, 10.924, 9.675], [-3.865, 5.476, 9.699], [-7.753, 5.482, 9.698], [-1.926, 6.833, 9.62], [-9.701, 6.808, 9.647], [-1.944, 1.394, 9.721], [-5.801, 6.84, 9.714], [0.033, 4.075, 11.539], [-1.96, 8.261, 11.489], [-7.78, 9.507, 11.577], [-5.805, 8.235, 11.629], [-7.746, 4.146, 11.662], [-3.894, 4.143, 11.672], [-9.69, 8.082, 11.627], [-1.933, 2.79, 11.668], [0.014, 5.56, 13.35], [-1.988, 6.848, 13.332], [-7.848, 10.799, 13.559], [-1.908, 1.387, 13.574], [-3.963, 5.556, 13.603], [-9.716, 6.701, 13.583], [-7.68, 5.495, 13.646], [-5.828, 7.046, 13.709], [-8.958, 8.677, 15.16], [-5.908, 3.001, 15.232], [-5.884, 5.506, 15.352], [-0.293, 4.497, 15.694], [-6.14, 8.444, 15.959], [-1.617, 1.72, 16.158], [-3.405, 4.728, 16.215], [-8.054, 4.913, 16.826], [-1.531, 6.568, 17.453], [1.032, 2.759, 17.495], [-8.008, 7.501, 17.58], [-5.447, 3.778, 17.611], [0.988, 5.632, 17.819], [-5.672, 6.309, 18.125], [-8.284, 10.018, 18.242], [-3.199, 2.702, 18.464], [-0.801, 1.568, 18.84], [-3.377, 5.299, 18.874], [-5.902, 8.915, 18.634], [-0.725, 4.363, 19.296], [-3.404, 8.153, 19.119], [-9.636, 6.075, 19.155], [1.46, 5.906, 20.494], [-5.066, 4.126, 20.411], [-7.558, 7.738, 20.305], [-2.392, 3.215, 20.868], [-4.988, 6.831, 20.703], [-7.528, 10.498, 20.756], [-2.635, 5.802, 21.322], [-5.233, 9.376, 21.32], [-0.02, 2.112, 21.316], [-0.286, 4.69, 22.008], [-2.883, 8.354, 21.931], [-9.289, 6.496, 21.877], [-0.291, 7.442, 22.319], [-6.748, 5.647, 22.299], [2.358, 3.757, 22.293], [-1.996, 3.524, 23.515], [-4.551, 7.128, 23.483], [-7.103, 10.806, 23.466], [-1.987, 6.268, 23.838], [-8.43, 4.442, 23.848], [0.635, 2.612, 23.813], [-6.108, 3.397, 24.457], [-8.612, 7.008, 24.423], [0.364, 5.142, 24.55], [-3.774, 2.259, 24.992], [-6.32, 5.918, 25.106], [-8.847, 9.572, 24.978]]}}, {"contact_face": "(10-10)", "contact_strains_percent": [-2.2, -6.6], "area_angstrom2": 84.7, "formula": "Al51In47Ni28P52", "electron_barrier_eV": 0.94, "hole_barrier_eV": 1.32, "interface_energy_J_per_m2": 1.17, "rough_electron_barriers_at_the_semiconductors_upper_and_lower_faces_from_the_field_in_its_middle_eV": [1.0, 0.88], "k_mesh": [4, 2, 1], "largest_force_eV_per_angstrom": 0.061, "relaxation_settled": true, "thickest_mixed_layer_angstrom": 0.0, "contact_atoms": 75, "contact_atoms_over_3.6_angstrom_from_the_semiconductors": 55, "structure_from_the_learned_potential": {"lattice_angstrom": [[3.869, 5.472, 0.0], [-11.608, 5.472, 0.0], [5.747, -0.446, 40.982]], "species": ["Ni", "Ni", "In", "Ni", "Ni", "In", "In", "In", "In", "In", "In", "In", "Ni", "In", "Ni", "In", "In", "In", "Ni", "Al", "P", "Al", "P", "P", "P", "Al", "P", "P", "Al", "P", "P", "Al", "Al", "Al", "Al", "Al", "Al", "Al", "P", "P", "P", "P", "Al", "P", "Al", "P", "Al", "P", "Al", "P", "Al", "P", "Al", "P", "Al", "P", "Al", "P", "Al", "P", "Al", "P", "Al", "P", "Al", "P", "Al", "P", "Al", "P", "Al", "P", "Al", "P", "Al", "P", "Al", "P", "Al", "P", "Al", "P", "Al", "P", "Al", "P", "Al", "P", "Al", "P", "Al", "P", "Al", "P", "Al", "P", "Al", "P", "P", "P", "P", "P", "Al", "Al", "Al", "Al", "Al", "Al", "P", "P", "Al", "Al", "P", "P", "Al", "P", "P", "Al", "P", "P", "Al", "Al", "In", "Ni", "In", "In", "In", "Ni", "In", "In", "In", "In", "In", "In", "Ni", "In", "Ni", "Ni", "Ni", "Ni", "Ni", "Ni", "In", "In", "In", "In", "In", "In", "In", "In", "In", "In", "In", "In", "Ni", "Ni", "Ni", "Ni", "Ni", "Ni", "Ni", "Ni", "In", "In", "In", "In", "In", "In", "In", "In", "In", "In", "In", "In", "Ni", "Ni", "Ni", "Ni"], "cartesian_positions_angstrom": [[0.594, 3.166, -16.022], [-6.263, 10.114, -16.091], [-7.709, 5.186, -16.099], [-5.339, 5.952, -16.009], [-0.401, 7.241, -15.896], [-2.925, 6.544, -15.791], [-8.621, 9.391, -15.75], [-1.84, 2.553, -15.463], [-5.268, 8.301, -14.666], [-4.454, 4.024, -14.6], [0.584, 5.218, -14.445], [-9.714, 6.79, -14.516], [0.073, 2.775, -13.446], [-1.511, 6.916, -13.343], [-4.458, 6.308, -13.317], [-7.017, 5.957, -13.331], [3.33, 5.742, -13.156], [-2.106, 3.059, -12.031], [0.893, 6.167, -11.972], [-9.614, 8.034, -11.709], [-3.959, 4.782, -11.76], [-5.535, 8.034, -11.697], [0.223, 4.143, -11.702], [-7.604, 9.311, -11.596], [-7.674, 4.188, -11.541], [-5.628, 3.118, -11.316], [-1.903, 1.294, -9.883], [-9.705, 6.759, -9.713], [-7.728, 10.791, -9.718], [-1.837, 6.959, -9.584], [-5.796, 6.92, -9.603], [0.002, 5.469, -9.675], [-7.712, 5.506, -9.602], [-3.817, 5.671, -9.589], [-1.948, 2.682, -7.867], [-9.689, 8.164, -7.778], [-5.803, 8.262, -7.683], [-1.89, 8.273, -7.648], [-0.014, 4.057, -7.784], [-3.81, 4.143, -7.768], [-7.776, 9.563, -7.709], [-7.717, 4.13, -7.686], [-7.734, 5.499, -5.773], [-5.784, 6.84, -5.794], [-3.839, 5.48, -5.797], [-1.906, 6.84, -5.78], [-0.023, 0.008, -5.796], [-9.687, 6.837, -5.812], [0.004, 5.445, -5.826], [-1.952, 1.378, -5.859], [-5.804, 8.208, -3.869], [-7.738, 4.104, -3.869], [-5.804, 2.736, -3.869], [-3.869, 4.104, -3.869], [1.935, 2.736, -3.869], [-7.738, 9.576, -3.869], [-1.935, 2.736, -3.869], [0.0, 4.104, -3.869], [-7.738, 5.472, -1.935], [-5.804, 6.84, -1.935], [-3.869, 5.472, -1.935], [-1.935, 6.84, -1.935], [0.0, 0.0, -1.935], [-9.673, 6.84, -1.935], [0.0, 5.472, -1.935], [-1.935, 1.368, -1.935], [-5.804, 8.208, 0.0], [-7.738, 4.104, 0.0], [-5.804, 2.736, 0.0], [-3.869, 4.104, 0.0], [1.935, 2.736, 0.0], [-7.738, 9.576, 0.0], [-1.935, 2.736, 0.0], [0.0, 4.104, 0.0], [-7.738, 5.472, 1.935], [-5.804, 6.84, 1.935], [-3.869, 5.472, 1.935], [-1.935, 6.84, 1.935], [0.0, 0.0, 1.935], [-9.673, 6.84, 1.935], [0.0, 5.472, 1.935], [-1.935, 1.368, 1.935], [-5.804, 8.208, 3.869], [-7.738, 4.104, 3.869], [-5.804, 2.736, 3.869], [-3.869, 4.104, 3.869], [1.935, 2.736, 3.869], [-7.738, 9.576, 3.869], [-1.935, 2.736, 3.869], [0.0, 4.104, 3.869], [-7.745, 5.486, 5.773], [-5.805, 6.836, 5.801], [-3.865, 5.464, 5.812], [-1.926, 6.819, 5.771], [-0.019, 0.005, 5.805], [-9.686, 6.838, 5.805], [0.009, 5.459, 5.823], [-1.94, 1.386, 5.856], [-7.742, 4.081, 7.658], [-3.849, 4.094, 7.76], [-7.776, 9.587, 7.744], [-0.002, 4.104, 7.786], [-1.918, 8.208, 7.668], [-5.831, 8.227, 7.719], [-9.696, 8.197, 7.748], [-1.926, 2.705, 7.859], [-7.766, 5.469, 9.548], [-3.866, 5.511, 9.662], [-1.894, 6.831, 9.577], [-5.83, 6.825, 9.619], [0.037, 5.47, 9.735], [-7.768, 10.896, 9.728], [-9.706, 6.805, 9.679], [-1.943, 1.418, 9.916], [-5.754, 2.917, 11.319], [-7.805, 4.04, 11.396], [-7.666, 9.418, 11.6], [-9.684, 8.156, 11.614], [-0.029, 4.06, 11.666], [-3.982, 4.409, 11.769], [-5.702, 7.916, 11.725], [-2.061, 2.803, 12.015], [-7.17, 5.617, 13.276], [-4.633, 6.054, 13.281], [-0.272, 0.367, 13.317], [-2.142, 6.78, 13.404], [0.754, 5.169, 13.855], [-2.066, 1.922, 14.298], [-9.4, 7.194, 14.32], [-4.594, 8.348, 14.481], [-3.183, 4.165, 14.618], [-0.183, 3.106, 15.699], [-6.817, 9.957, 15.672], [-5.698, 5.747, 15.782], [-8.235, 5.157, 15.729], [-0.59, 7.245, 15.804], [-3.252, 6.48, 15.816], [2.264, 3.897, 15.797], [-4.272, 4.098, 17.207], [-5.28, 8.212, 17.059], [-10.144, 6.853, 16.99], [0.522, 5.366, 17.16], [-6.682, 3.304, 17.084], [-7.717, 7.495, 17.007], [-1.003, 0.69, 17.046], [-1.882, 4.836, 17.361], [-8.925, 4.994, 18.353], [1.731, 3.564, 18.445], [-3.164, 2.171, 18.504], [-4.136, 6.379, 18.456], [-5.384, 3.809, 19.699], [-6.367, 7.947, 19.626], [0.428, 1.049, 19.636], [-0.506, 5.133, 19.86], [-3.953, 8.616, 19.812], [-8.771, 7.184, 19.822], [1.895, 5.804, 19.837], [-2.962, 4.461, 19.809], [-4.854, 6.209, 21.009], [-9.663, 4.8, 20.964], [1.006, 3.345, 21.052], [-3.87, 2.027, 21.09], [-7.248, 5.468, 21.098], [-8.199, 9.529, 21.154], [-1.453, 2.657, 21.133], [-2.445, 6.835, 21.111], [-9.397, 6.983, 22.454], [1.192, 5.597, 22.45], [-3.721, 4.317, 22.347], [-4.615, 8.465, 22.407], [-5.956, 5.969, 23.67], [-6.86, 9.945, 23.71], [-0.053, 3.014, 23.626], [-1.085, 7.287, 23.624], [-8.332, 5.191, 23.938], [2.352, 3.723, 23.864], [-2.511, 2.397, 23.714], [-3.516, 6.563, 23.771]]}, "structure_relaxed_in_r2scan": {"lattice_angstrom": [[3.869, 5.472, 0.0], [-11.608, 5.472, 0.0], [5.741, -0.437, 40.995]], "species": ["Ni", "Ni", "In", "Ni", "Ni", "In", "In", "In", "In", "In", "In", "In", "Ni", "In", "Ni", "In", "In", "In", "Ni", "Al", "P", "Al", "P", "P", "P", "Al", "P", "P", "Al", "P", "P", "Al", "Al", "Al", "Al", "Al", "Al", "Al", "P", "P", "P", "P", "Al", "P", "Al", "P", "Al", "P", "Al", "P", "Al", "P", "Al", "P", "Al", "P", "Al", "P", "Al", "P", "Al", "P", "Al", "P", "Al", "P", "Al", "P", "Al", "P", "Al", "P", "Al", "P", "Al", "P", "Al", "P", "Al", "P", "Al", "P", "Al", "P", "Al", "P", "Al", "P", "Al", "P", "Al", "P", "Al", "P", "Al", "P", "Al", "P", "P", "P", "P", "P", "Al", "Al", "Al", "Al", "Al", "Al", "P", "P", "Al", "Al", "P", "P", "Al", "P", "P", "Al", "P", "P", "Al", "Al", "In", "Ni", "In", "In", "In", "Ni", "In", "In", "In", "In", "In", "In", "Ni", "In", "Ni", "Ni", "Ni", "Ni", "Ni", "Ni", "In", "In", "In", "In", "In", "In", "In", "In", "In", "In", "In", "In", "Ni", "Ni", "Ni", "Ni", "Ni", "Ni", "Ni", "Ni", "In", "In", "In", "In", "In", "In", "In", "In", "In", "In", "In", "In", "Ni", "Ni", "Ni", "Ni"], "cartesian_positions_angstrom": [[0.612, 3.146, -16.009], [-6.227, 10.1, -16.087], [-7.69, 5.191, -16.094], [-5.326, 5.943, -16.059], [-0.398, 7.229, -15.877], [-2.922, 6.54, -15.821], [-8.605, 9.399, -15.754], [-1.836, 2.538, -15.469], [-5.252, 8.262, -14.672], [-4.45, 4.029, -14.632], [0.59, 5.197, -14.443], [-9.708, 6.781, -14.51], [0.054, 2.745, -13.443], [-1.537, 6.903, -13.37], [-4.417, 6.265, -13.312], [-7.014, 5.972, -13.309], [3.315, 5.7, -13.194], [-2.089, 3.087, -12.018], [0.904, 6.184, -12.008], [-9.597, 8.019, -11.73], [-3.98, 4.738, -11.735], [-5.541, 8.045, -11.701], [0.252, 4.144, -11.727], [-7.605, 9.307, -11.597], [-7.675, 4.179, -11.541], [-5.648, 3.058, -11.322], [-1.929, 1.301, -9.876], [-9.712, 6.76, -9.719], [-7.741, 10.797, -9.736], [-1.851, 6.947, -9.56], [-5.802, 6.919, -9.608], [-0.008, 5.465, -9.685], [-7.715, 5.503, -9.609], [-3.831, 5.666, -9.578], [-1.957, 2.685, -7.868], [-9.694, 8.167, -7.793], [-5.809, 8.264, -7.694], [-1.899, 8.274, -7.642], [-0.02, 4.06, -7.785], [-3.822, 4.143, -7.756], [-7.779, 9.568, -7.721], [-7.724, 4.132, -7.687], [-7.741, 5.501, -5.777], [-5.791, 6.846, -5.796], [-3.845, 5.483, -5.797], [-1.908, 6.84, -5.776], [-0.024, 0.005, -5.805], [-9.691, 6.845, -5.816], [0.005, 5.445, -5.831], [-1.951, 1.379, -5.858], [-5.804, 8.208, -3.869], [-7.738, 4.104, -3.869], [-5.804, 2.736, -3.869], [-3.869, 4.104, -3.869], [1.935, 2.736, -3.869], [-7.738, 9.576, -3.869], [-1.935, 2.736, -3.869], [0.0, 4.104, -3.869], [-7.738, 5.472, -1.935], [-5.804, 6.84, -1.935], [-3.869, 5.472, -1.935], [-1.935, 6.84, -1.935], [0.0, 0.0, -1.935], [-9.673, 6.84, -1.935], [0.0, 5.472, -1.935], [-1.935, 1.368, -1.935], [-5.804, 8.208, 0.0], [-7.738, 4.104, 0.0], [-5.804, 2.736, 0.0], [-3.869, 4.104, 0.0], [1.935, 2.736, 0.0], [-7.738, 9.576, 0.0], [-1.935, 2.736, 0.0], [0.0, 4.104, 0.0], [-7.738, 5.472, 1.935], [-5.804, 6.84, 1.935], [-3.869, 5.472, 1.935], [-1.935, 6.84, 1.935], [0.0, 0.0, 1.935], [-9.673, 6.84, 1.935], [0.0, 5.472, 1.935], [-1.935, 1.368, 1.935], [-5.804, 8.208, 3.869], [-7.738, 4.104, 3.869], [-5.804, 2.736, 3.869], [-3.869, 4.104, 3.869], [1.935, 2.736, 3.869], [-7.738, 9.576, 3.869], [-1.935, 2.736, 3.869], [0.0, 4.104, 3.869], [-7.746, 5.485, 5.778], [-5.804, 6.838, 5.801], [-3.865, 5.463, 5.818], [-1.927, 6.823, 5.776], [-0.02, 0.006, 5.805], [-9.686, 6.843, 5.808], [0.008, 5.458, 5.824], [-1.942, 1.387, 5.851], [-7.742, 4.084, 7.667], [-3.854, 4.098, 7.767], [-7.773, 9.592, 7.741], [-0.007, 4.098, 7.779], [-1.92, 8.209, 7.681], [-5.831, 8.229, 7.722], [-9.692, 8.202, 7.755], [-1.936, 2.706, 7.858], [-7.76, 5.47, 9.562], [-3.877, 5.512, 9.679], [-1.901, 6.825, 9.582], [-5.829, 6.834, 9.625], [0.03, 5.456, 9.73], [-7.772, 10.912, 9.714], [-9.703, 6.806, 9.678], [-1.955, 1.413, 9.898], [-5.758, 2.881, 11.357], [-7.797, 4.037, 11.416], [-7.676, 9.453, 11.584], [-9.664, 8.165, 11.62], [-0.038, 4.028, 11.649], [-3.965, 4.368, 11.778], [-5.741, 7.954, 11.725], [-2.065, 2.771, 12.005], [-7.176, 5.676, 13.262], [-4.608, 6.048, 13.247], [-0.291, 0.329, 13.356], [-2.1, 6.725, 13.446], [0.696, 5.198, 13.821], [-2.079, 1.908, 14.304], [-9.416, 7.222, 14.295], [-4.562, 8.353, 14.469], [-3.178, 4.163, 14.649], [-0.166, 3.106, 15.707], [-6.793, 9.976, 15.66], [-5.685, 5.758, 15.791], [-8.223, 5.17, 15.71], [-0.602, 7.258, 15.842], [-3.257, 6.499, 15.837], [2.257, 3.931, 15.769], [-4.26, 4.11, 17.217], [-5.272, 8.206, 17.044], [-10.128, 6.848, 16.991], [0.542, 5.387, 17.164], [-6.68, 3.33, 17.075], [-7.718, 7.523, 16.955], [-0.994, 0.69, 17.013], [-1.862, 4.829, 17.345], [-8.901, 5.0, 18.35], [1.752, 3.569, 18.435], [-3.146, 2.178, 18.514], [-4.103, 6.393, 18.459], [-5.387, 3.811, 19.7], [-6.38, 7.941, 19.618], [0.42, 1.048, 19.621], [-0.513, 5.146, 19.846], [-3.965, 8.611, 19.838], [-8.784, 7.182, 19.834], [1.889, 5.79, 19.85], [-2.964, 4.462, 19.811], [-4.842, 6.212, 21.01], [-9.648, 4.806, 20.944], [1.008, 3.366, 21.04], [-3.864, 2.043, 21.089], [-7.241, 5.468, 21.114], [-8.188, 9.538, 21.158], [-1.443, 2.66, 21.136], [-2.434, 6.836, 21.126], [-9.415, 6.988, 22.449], [1.178, 5.601, 22.446], [-3.716, 4.318, 22.361], [-4.621, 8.476, 22.426], [-5.95, 5.964, 23.695], [-6.856, 9.939, 23.725], [-0.056, 3.024, 23.637], [-1.084, 7.294, 23.644], [-8.346, 5.232, 23.977], [2.35, 3.716, 23.867], [-2.512, 2.397, 23.718], [-3.521, 6.569, 23.788]]}}], "notes_on_the_results": {"notes": ["the search could add or remove atoms at the chemical potentials given, as if from a reservoir, and the interface energy includes what that gained; had the two crystals been their only source, with pure elements left over, the same cells would give 1.39 J/m², or less if those elements reacted in turn"]}, "run_times": ["structure search with the learned potential PET-MAD, 4 runs (177 to 186 atoms): 632 to 956 s each on 16 vCPUs (AMD EPYC).", "r²SCAN relaxation in our DFT code, 3 runs (177 to 186 atoms): 186 to 275 s each on 16 vCPUs (Intel Xeon).", "r²SCAN single point in our DFT code (186 atoms): 1,219 s on 16 vCPUs (AMD EPYC).", "r²SCAN single point in our DFT code, 2 runs (177 to 178 atoms): 108 to 132 s each on 16 vCPUs (AMD EPYC)."]}